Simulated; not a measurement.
{"formula": "CsNaGa2Cl8", "space_group": "R-3", "property": "band gap", "method": {"name": "HSE06, without phonons or spin–orbit coupling, but for the values that name the coupling", "program": "dft"}, "values": {"band_gap_eV": 6.13, "gap_type": "direct", "valence_top_at": "Γ", "conduction_bottom_at": "Γ", "least_direct_gap_eV": 6.13, "band_gap_with_spin_orbit_eV": 6.09}, "structure": {"cell": {"a": 6.439, "c": 27.557}, "sites": [["Cs", "3a", 0, 0, 0], ["Na", "3b", 0, 0, 0.5], ["Ga", "6c", 0, 0, 0.25], ["Cl", "6c", 0, 0, 0.3293], ["Cl", "18f", 0.0015, 0.3541, 0.4413]], "relaxed_in": "r²SCAN+rVV10", "starting_structure": "a calculated one from the Alexandria database"}, "ground_state": {"method": "r²SCAN+rVV10", "program": "dft", "energy_above_hull_meV_per_atom": 0, "band_gap_eV": 5.23, "magnetic_order": "none"}, "notes_on_the_results": {"notes": ["The gap with spin–orbit coupling is HSE06's, less the 0.04 eV that the coupling takes from the gap in r²SCAN on this structure."], "on_the_method": {"known_error": "In our tests on 19 halides to which it gave over 6 eV, HSE06 was 2 eV narrower than the measured gap on average."}}, "run_times": {"this_property": ["HSE06 single point with band energies (12 atoms, 25 k-points, bands at 4 k-points): 37 s on 16 vCPUs (Intel Xeon).", "r²SCAN single point, 2 runs (12 atoms): 5 s (32 k-points) and 29 s (196 k-points) on 4 vCPUs.", "r²SCAN single point with band energies, 2 runs (12 atoms, 32 k-points): 10 s (bands at 3 k-points) and 17 s (bands at 50 k-points) on 4 vCPUs (Intel Xeon).", "r²SCAN+SOC single point with band energies (12 atoms, 32 k-points, with a search for the band edges over many further k-points): 12 s on 16 vCPUs (Intel Xeon).", "Together these used 17 vCPU-minutes.", "Of these, the runs added for a study of the band edges with spin–orbit coupling (methods run: r²SCAN, r²SCAN+SOC) used 7.3 vCPU-minutes.", "A calculation may also rest on runs that weren't added for it."]}}